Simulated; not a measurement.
{"title": "A matched pair for the selective deposition of Mo: MoCl₅, with ethanedithiol as the inhibitor, on Mo(110) and on Si₃N₄", "precursor": "MoCl₅ [molybdenum pentachloride]", "inhibitor": "ethanedithiol [1,2-ethanedithiol]", "series": ["Selective deposition: MoCl₅ [molybdenum pentachloride], after each inhibitor, on two surfaces. The first is bare Mo(110), and the second is amorphous Si₃N₄ with 4.3 NH₂ and 4.3 NH per nm²"], "method": "Plane-wave PAW DFT, on periodic slabs. Learned potentials quenched any glass and proposed the poses and paths, and r²SCAN+rVV10 refined the lowest, so it gives the structures, bond lengths and charges. The other functionals' energies are single points on those structures, with hybrids only where the slab has a gap. A lower pose or path may exist, and only a few sorts of first reaction were searched. On a layer those were up to three sorts at what is left of the surface, and one attack on the inhibitor.", "known_errors": "Such calculations failed our test of whether they predict a measured selectivity. A kinetic rule, which we fixed beforehand, turned their energies into a call of growth on one surface, on the other, or with no selectivity. It was right for 22 of 50 published cases (44%), where always saying “no selectivity” is right for 25. Of the 25 selective cases it got 6 and had 3 backwards, and it called 9 of the other 25 selective. Where all the functionals agreed it was right for 19 of 38. On 24 further cases it got 11, as does that same guess. This tests the slabs, the energies and that rule together, and says nothing of any one energy's accuracy. The simpler comparisons of rates that are given here weren't tested themselves, and neither they nor the methods' agreement should be read as a forecast of whether or where a film grows. Each surface is one small, ideal patch, which is taken to stay as it is. A rate is that of the most reactive site that was found, however scarce, so a face with few such sites can seem as reactive as one with many. Steps, grain boundaries, dirt, later reactions, the precursor's decomposition in the gas and the growth of nuclei are left out, so a ratio of first steps' rates isn't a film's selectivity. This method's transition states missed our check against measurements: r²SCAN+rVV10 put 18 of 19, mostly of small molecules on silicon and metals, lower against the gas than experiments do, and was off by 0.38 eV on average (76% of their mean size, or 3.7 decades in a rate at 250 °C), and rev-vdW-DF2 by 0.30 eV (59%). A second check judged r²SCAN+rVV10's mean errors by pass marks that we fixed beforehand. Its measurements are mostly of small molecules, and its desorptions mostly of weakly bound ones, near 200 K. The 55 free-energy barriers to desorption from metals were 22% off, mostly too high, which passes, but is no better than guessing one value for all (rev-vdW-DF2 was 30% off, mostly too low, and misses). Without Au and Ag r²SCAN+rVV10's error is 32%, which would miss. The 31 on bare oxides and graphite were 18% off, which passes (rev-vdW-DF2 was 29% off, and misses). The 20 prefactors of desorption were 1.5 decades off, mostly too high, which only just passes, but is no better than guessing one value for all. The 16 free-energy barriers to a first reaction on metals were 26% off, mostly too low, which misses (rev-vdW-DF2 was 26% off, mostly too low, and misses). The 14 free-energy barriers to a layer's decomposition on metals were 51% off, mostly too high, which misses, and is no better than guessing one value for all (rev-vdW-DF2 was 50% off, and misses). The worst was four times too high, in a perfect layer that left its fragments no free site, and 3 more layers gave no value. The 10 chances that a precursor reacts at a collision were 4.2 decades off, too high in 8, which misses, and is no better than guessing one value for all (rev-vdW-DF2 was 4.0 decades off, too high in 8, and misses). About half of those references are our estimates from the dose that saturates a face, whereas the calculation is for its best site. The 12 chances that H₂ or CH₄ reacts at a collision with a metal were 1.6 decades off, too high in 12, which passes (rev-vdW-DF2 was 1.0 decades off, too high in 10, and passes). The 43 full layers' densities were 27% off, which misses. On metals the outcome was right for 42 of 43 molecules that react on heating, and 18 of 27 that leave whole, which misses. Another 5 of its slowest cases hadn't ended. No rate was checked for a precursor of Mo, Ru or Hf, on a native oxide, or for any precursor on a layer. The Si₃N₄ slab isn't in its lowest form. The values here count from the slab as it was prepared, unless they say otherwise.", "definitions": "Energies are electronic ones, in eV, with no zero-point term. A binding energy, a top and a reaction energy count from the surface and the molecule apart, and are negative where they lie lower. A reaction's top is its highest saddle, or what stands in for one, and its products may lie higher still. Its barrier is that top above the whole molecule's bound state, as it's given. No barrier was searched between that state and the gas or a path's start, so the desorption barrier is taken as the binding's size. A reaction's values are those of the site where its path was followed, and its product may lie lower at another. A table of the fastest reaction's rates takes each method's own fastest at each temperature. But on a layer each reaction's way in from the gas was followed too, and gives the top where it's the harder step. A layer's loss counts from the intact layer, with any co-reactant apart. It's that of one of the better-held molecules, so a weaker one may go sooner, and the last ones later. A method that has no value for it is given r²SCAN+rVV10's in the fates. Those and the uptakes are a freshly dosed layer's, before any co-reactant. A star marks what is bound to the surface, and ·H a molecule or ligand that has taken up a hydrogen.", "rates": {"about": "Rates are by transition-state theory, from each named method's energies on r²SCAN+rVV10's structures, with a value for each temperature. The spread is the range of the methods' logarithms. rev-vdW-DF2 and optB88-vdW are close kin, so their agreement shows little. Gases are ideal, with their translation, rigid rotation, symmetry number and spin. Calculated vibrations are r²SCAN+rVV10's harmonic ones, of the whole molecule and of the surface's light atoms that it engages. A small imaginary one counts as real, and any under 50 cm⁻¹ is raised to that. Vibrations from the clean face are r²SCAN+rVV10's harmonic ones for the same sort of state without the inhibitor, so they leave out any entropy that crowding takes. Estimated vibrations come from a rule of ours, which turns a gas's rigid motions into soft vibrations and is fitted to calculated ones, so their prefactors are only typical ones. On 919 calculated states, most of them outside that fit, it misses the free energy's thermal part by 12% on average (about 13-fold in a rate at 280 °C), and by far more with bulky ligands, so it's shifted to match a like calculated state where there is one. Every site is taken to cover 0.2 nm², to match the calculated one, to ignore its neighbours and to trap each molecule that strikes it while it's empty. Desorption follows from that by detailed balance. “At once” marks a constant over kT/h, about 10¹³ s⁻¹, where this theory fails and no spread is given. A reaction's rate is how fast an unreacted site is converted for good, if that were its only reaction. A product can fall back until its by-product leaves, or until a further step uses it up, which is assumed to take a second. Only the time that a site spends unreacted is counted, so a rate can exceed that step's. A reaction with no barrier, whose product lies below the bound molecule, is taken straight from the gas, with no wait as that molecule, so its rate is an upper limit. A layer's group that leaves as a molecule counts as lost only once it's in the gas. An H atom that splits off an arriving molecule on a metal is assumed not to return. The rate includes the wait for a molecule, so it can't exceed the collisions, and methods that all reach that limit may still differ on the barrier. Tunnelling, other conformers and a weakly bound molecule's free gliding are left out, so the spread isn't the whole error. These are single steps on an ideal face, and not rates of growth.", "celsius": [250, 400, 550], "pressures_Pa": {"inhibitor": 100}}, "surfaces": {"Mo(110)": {"is": "bare Mo(110)", "work_function_eV": {"r²SCAN+rVV10": 4.74}}, "Si₃N₄": {"is": "amorphous Si₃N₄ with 4.3 NH₂ and 4.3 NH per nm²", "note": "This is one patch of 1.2 nm² of one glass, whose sites differ from each other and from other patches'. Its top has tetrahedra that share an edge, which may be unusually reactive.", "slab's_band_edges_from_the_vacuum_eV": {"r²SCAN+rVV10": {"highest_filled": -4.53, "lowest_empty": -0.76}, "HSE06-D3(BJ)": {"highest_filled": -5.15, "lowest_empty": -0.75}}}}, "precursor_on_the_clean_surfaces": {"Mo(110)": {"cell": "1.12 nm², 64 atoms before the gas, 3×3 k-points and 510 eV", "doubts": ["Some of these results are doubtful; see the notes after them."], "whole_molecule": {"held_by": "4 bonds between its Mo and the face's Mo and 8 bonds between its Cl and the face's Mo", "shortest_distances_Å": {"its Mo to the face's Mo": 2.58, "its Cl to the face's Mo": 2.41}, "its_most_stretched_bond": "Mo–Cl, by 16%", "bader_charge_of_the_bound_molecule_e": -1.8, "binding_energy_eV": {"r²SCAN+rVV10": -6.78, "rev-vdW-DF2": -6.31, "optB88-vdW": -6.23, "spread": "0.55 eV (8%)"}, "vibrations": "calculated", "desorption": {"log10_prefactor_per_second_at_400_C": 17.4, "log10_rate_constant_per_second": {"r²SCAN+rVV10": [-46.6, -32.3, -23.3], "rev-vdW-DF2": [-42.0, -28.8, -20.4], "optB88-vdW": [-41.3, -28.2, -19.9], "spread": [5.3, 4.1, 3.4]}}}, "fastest_reaction_by_r²SCAN+rVV10_at_400_C": {"equation": "MoCl₅ → MoCl₄* + Cl*", "doubts": ["Some of these results are doubtful; see the notes after them."], "sort": "scission of its Mo–Cl bond", "bader_charge_of_the_gas's_atoms_at_its_end_e": -2.19, "reaction_energy_eV": {"r²SCAN+rVV10": -7.56, "rev-vdW-DF2": -6.98, "optB88-vdW": -6.85, "spread": "0.71 eV (9%)"}, "vibrations": "calculated", "notes_on_the_results": {"doubts": ["No barrier was found on the path to its product, so its rate is an upper limit."]}}, "notes_on_the_results": {"doubts": ["The search for poses also met a reacted state (MoCl₅ → MoCl₃* + Cl* + Cl*) at about -7.7 eV in r²SCAN+rVV10, below the bound molecule and every product on the surface that is given. No path to it is given, so the molecule may be held more firmly than these values and rates suggest."]}}, "Si₃N₄": {"cell": "1.16 nm², 105 atoms before the gas, 1×1 k-points and 510 eV", "doubts": ["Some of these results are doubtful; see the notes after them."], "whole_molecule": {"held_by": "1 bond between its Mo and the face's N and 2 hydrogen bonds between its Cl and the face's H", "shortest_distances_Å": {"its Mo to the face's N": 1.88, "its Cl to the face's H": 2.08}, "its_most_stretched_bond": "Mo–Cl, by 10%", "bader_charge_of_the_bound_molecule_e": -0.68, "binding_energy_eV": {"r²SCAN+rVV10": -2.49, "rev-vdW-DF2": -2.27, "optB88-vdW": -2.47, "HSE06-D3(BJ)": -2.83, "spread": "0.56 eV (22%)"}, "vibrations": "calculated", "desorption": {"log10_prefactor_per_second_at_400_C": 18.3, "log10_rate_constant_per_second": {"r²SCAN+rVV10": [-4.3, 0.8, 3.9], "rev-vdW-DF2": [-2.2, 2.4, 5.2], "optB88-vdW": [-4.1, 0.9, 4.1], "HSE06-D3(BJ)": [-7.5, -1.8, 1.9], "spread": [5.3, 4.2, 3.3]}}}, "fastest_reaction_by_r²SCAN+rVV10_at_400_C": {"equation": "N–H* + MoCl₅ → N–MoCl₄* + HCl", "sort": "exchange of its Cl with the face's N–H", "lengths_at_its_top_Å": {"N–H, parting": 3.25, "Mo–Cl, parting": 3.53, "Mo–N, forming": 1.92}, "vibrations": "calculated", "log10_prefactor_per_second_at_400_C": 12.4, "notes_on_the_results": {"doubts": ["At its path's end the HCl has given its proton to another atom, so its desorption energy includes its forming again."]}}, "other_reactions": [{"equation": "MoCl₅ → MoCl₅*, with new covalent bonds", "r²SCAN+rVV10": {"reaction_energy_eV": -1.59}, "notes_on_the_results": {"doubts": ["At 400 °C its product mostly falls back."]}}], "notes_on_the_results": {"doubts": ["One of the face's protons moved to, or well towards, another atom under the bound molecule. The binding includes that, and no barrier to it was searched for."]}}}, "inhibitor_on_the_clean_surfaces": {"Mo(110)": {"cell": "1.12 nm², 64 atoms before the gas, 3×3 k-points and 510 eV", "whole_molecule": {"held_by": "4 bonds between its S and the face's Mo", "shortest_distances_Å": {"its S to the face's Mo": 2.39}, "its_most_stretched_bond": "C–S, by 4%", "bader_charge_of_the_bound_molecule_e": -0.51, "binding_energy_eV": {"r²SCAN+rVV10": -2.99, "rev-vdW-DF2": -2.72, "optB88-vdW": -2.59, "spread": "0.40 eV (13%)"}, "vibrations": "calculated", "desorption": {"log10_prefactor_per_second_at_400_C": 18.9, "log10_rate_constant_per_second": {"r²SCAN+rVV10": [-8.9, -2.7, 1.2], "rev-vdW-DF2": [-6.3, -0.7, 2.9], "optB88-vdW": [-5.0, 0.3, 3.7], "spread": [3.9, 3.0, 2.5]}}}, "fastest_reaction_by_r²SCAN+rVV10_at_400_C": {"equation": "ethanedithiol → S* + C₂H₄* + S* + H* + H*", "doubts": ["Some of these results are doubtful; see the notes after them."], "sort": "a reaction in which its S–C bond parts", "lengths_at_its_top_Å": {"S–C, parting": 2.06}, "bader_charge_of_the_gas's_atoms_at_its_end_e": -3.35, "barrier_eV": "Its top lies below the bound state that is given.", "top_eV": {"r²SCAN+rVV10": -4.1, "rev-vdW-DF2": -3.8, "optB88-vdW": -3.7, "spread": "0.40 eV (10%)"}, "vibrations": "calculated", "notes_on_the_results": {"doubts": ["Bonds other than its own changed too, and the energies include that.", "Its reaction energy is that of a lower form of the product, to which no way was calculated."]}}, "log10_rate_of_the_fastest_reaction_per_site_per_second": {"r²SCAN+rVV10": [5.4, 5.3, 5.3], "rev-vdW-DF2": [5.4, 5.3, 5.3], "optB88-vdW": [5.4, 5.3, 5.3], "spread": [0.0, 0.0, 0.0]}, "other_reactions": [{"equation": "ethanedithiol → C₂H₅S₂* + H*, by S–H scission", "doubts": ["Some of these results are doubtful; see the notes after them."], "r²SCAN+rVV10": {"top_eV": -2.67}, "notes_on_the_results": {"doubts": ["Its reaction energy is that of a lower form of the product, to which no way was calculated."]}}, {"equation": "ethanedithiol → C₂H₅S* + S* + H*, in which further bonds part too", "doubts": ["Some of these results are doubtful; see the notes after them."], "r²SCAN+rVV10": {"top_eV": -2.54}, "notes_on_the_results": {"doubts": ["Another proposed path, which might be lower, came to nothing in DFT.", "Bonds other than its own changed too, and the energies include that."]}}, {"equation": "ethanedithiol → C₂H₅S₂* + H*, by C–H scission", "doubts": ["Some of these results are doubtful; see the notes after them."], "r²SCAN+rVV10": {"top_eV": -2.46}, "notes_on_the_results": {"doubts": ["Its reaction energy is that of a lower form of the product, to which no way was calculated."]}}]}, "Si₃N₄": {"cell": "1.16 nm², 105 atoms before the gas, 1×1 k-points and 510 eV", "whole_molecule": {"held_by": "1 hydrogen bond between its S and the face's H and 1 hydrogen bond between its H and the face's N", "shortest_distances_Å": {"its S to the face's H": 2.67, "its H to the face's N": 2.38}, "bader_charge_of_the_bound_molecule_e": -0.03, "binding_energy_eV": {"r²SCAN+rVV10": -0.8, "rev-vdW-DF2": -0.74, "optB88-vdW": -0.89, "HSE06-D3(BJ)": -0.92, "ωB97M-V": -0.82, "spread": "0.18 eV (23%)"}, "vibrations": "calculated", "desorption": {"log10_prefactor_per_second_at_400_C": 16.2, "log10_rate_constant_per_second": {"r²SCAN+rVV10": [9.8, 11.3, 12.2], "rev-vdW-DF2": [10.4, 11.8, 12.5], "optB88-vdW": [9.0, 10.6, 11.6], "HSE06-D3(BJ)": [8.7, 10.4, 11.4], "ωB97M-V": [9.7, 11.2, 12.1], "spread": [1.7, 1.1]}}}, "fastest_reaction_by_r²SCAN+rVV10_at_400_C": {"equation": "NH₂* + ethanedithiol → C₂H₅S₂* + NH₃", "doubts": ["Some of these results are doubtful; see the notes after them."], "sort": "condensation of its S–H with the face's N–H group", "lengths_at_its_top_Å": {"S–H, parting": 2.52, "H–N, forming": 1.02, "Si–S, forming": 2.72}, "barrier_eV": {"r²SCAN+rVV10": 0.92, "rev-vdW-DF2": 0.83, "optB88-vdW": 0.91, "HSE06-D3(BJ)": 0.91, "ωB97M-V": 1.02, "spread": "0.19 eV (21%)"}, "top_eV": {"r²SCAN+rVV10": 0.12, "rev-vdW-DF2": 0.09, "optB88-vdW": 0.02, "HSE06-D3(BJ)": -0.01, "ωB97M-V": 0.2, "spread": "0.21 eV (175%)"}, "reaction_energy_with_the_by_product_in_the_gas_eV": {"r²SCAN+rVV10": -0.2, "rev-vdW-DF2": -0.23, "optB88-vdW": -0.29, "HSE06-D3(BJ)": -0.37, "ωB97M-V": -0.2, "spread": "0.17 eV (85%)"}, "desorption_barrier_of_the_by_product_eV": {"r²SCAN+rVV10": 0.52, "rev-vdW-DF2": 0.49, "optB88-vdW": 0.54, "HSE06-D3(BJ)": 0.54, "ωB97M-V": 0.52, "spread": "0.05 eV (10%)"}, "vibrations": "calculated", "log10_prefactor_per_second_at_400_C": 10.9, "notes_on_the_results": {"doubts": ["One of its bonds parts where no saddle was located, so its saddle is that of another stage."]}}, "log10_rate_of_the_fastest_reaction_per_site_per_second": {"r²SCAN+rVV10": [-2.8, -2.2, -1.8], "rev-vdW-DF2": [-2.5, -2.0, -1.7], "optB88-vdW": [-1.9, -1.3], "HSE06-D3(BJ)": [-1.3, -1.1], "ωB97M-V": [-3.5, -2.8, -2.3]}, "other_reactions": [{"equation": "ethanedithiol → C₂H₅S₂* + H*, by S–H scission, opening one of the face's Si–N bonds", "r²SCAN+rVV10": {"top_eV": -0.23}, "notes_on_the_results": {"doubts": ["At 400 °C its product mostly falls back.", "A path with a saddle 0.12 eV lower was passed over, for its poorer product or its other stages."]}}]}}, "inhibitor_layers": {"Mo(110)": {"form": "a layer of C₂H₄ and S from ethanedithiol, held by C–Mo bonds (ethanedithiol → C₂H₄* + 2 S* + H₂)", "doubts": ["Some of these results are doubtful; see the notes after them."], "molecules_in_the_cell": 3, "molecules_per_nm2": 2.0, "height_Å": 2.7, "bonds_to_the_face_of_its_largest_fragment": {"C–Mo": {"for_each_molecule": 4.3, "mean_Å": 2.37}}, "share_of_the_face_hidden_from_above": 0.75, "widest_opening_from_above_Å": 2.4, "widest_opening_with_one_missing_Å": 4.2, "energy_of_adding_the_first_eV": {"r²SCAN+rVV10": -8.23, "rev-vdW-DF2": -7.67, "optB88-vdW": -7.5, "spread": "0.73 eV (9%)"}, "notes_on_the_results": {"doubts": ["A lone molecule's first product reacted further as DFT relaxed it, and the layer is of what it became. In a crowded layer that might not happen."]}}, "Si₃N₄": {"form": "a layer of C₂H₅S₂ from ethanedithiol, held by S–Si bonds, in place of some of the face's NH₂ (ethanedithiol + NH₂* → C₂H₅S₂* + NH₃)", "molecules_in_the_cell": 4, "molecules_per_nm2": 3.4, "bonds_to_the_face": {"S–Si": {"for_each_molecule": 1.0, "mean_Å": 2.16}}, "share_of_the_face_hidden_from_above": 0.87, "widest_opening_from_above_Å": 2.4, "widest_opening_with_one_missing_Å": 3.9, "face's_protons_left_in_the_cell": {"N–H": 7}, "energy_of_adding_the_first_eV": {"r²SCAN+rVV10": -0.49, "rev-vdW-DF2": -0.5, "optB88-vdW": -0.57, "HSE06-D3(BJ)": -0.73, "ωB97M-V": -0.49, "spread": "0.24 eV (49%)"}, "loss_by_heat": {"equation": "C₂H₅S₂* → C₂H₄S + S* + H*", "doubts": ["Some of these results are doubtful; see the notes after them."], "top_eV": {"r²SCAN+rVV10": 2.08, "rev-vdW-DF2": 1.95, "optB88-vdW": 2.0, "HSE06-D3(BJ)": 2.16, "ωB97M-V": 2.4, "spread": "0.45 eV (22%)"}, "reaction_energy_with_the_by_product_in_the_gas_eV": {"r²SCAN+rVV10": 1.54, "rev-vdW-DF2": 1.44, "optB88-vdW": 1.58, "HSE06-D3(BJ)": 1.69, "ωB97M-V": 1.69, "spread": "0.25 eV (16%)"}, "vibrations": "calculated", "log10_rate_per_molecule_per_second": {"r²SCAN+rVV10": [-6.7, -2.4, 0.3], "rev-vdW-DF2": [-5.5, 1.1], "optB88-vdW": [-6.0, -1.8, 0.8], "HSE06-D3(BJ)": [-7.5, -3.1, -0.2], "ωB97M-V": [-9.8, -4.8, -1.7]}, "notes_on_the_results": {"doubts": ["The layer is crowded, in that its weakest molecule gains 0.3 eV less than a lone one in r²SCAN+rVV10. Any one molecule's loss can relieve that, so a fast loss may only thin the layer."]}}, "notes_on_the_results": {"doubts": ["By r²SCAN+rVV10 this form wouldn't be taken up in 100 s at 100 Pa and then stay for a second, between 100 and 300 °C, so the layer may not form."]}}}, "precursor_on_a_full_layer": {"Mo(110)": {"cell": "1.54 nm², with 112 atoms in the slab and its layer, 2×2 k-points and a cutoff of 510 eV", "not_searched": ["No further reaction was searched, since in the learned potential the precursor reacts freely with the face itself."], "whole_molecule": "No adsorbed state in which it stays whole is given.", "fastest_reaction_by_r²SCAN+rVV10_at_400_C": {"equation": "MoCl₅ → its products* (Mo–Cl parted)", "doubts": ["Some of these results are doubtful; see the notes after them."], "sort": "the reaction of a pose as DFT relaxed it", "reaction_energy_eV": {"r²SCAN+rVV10": -2.74, "rev-vdW-DF2": -2.06, "optB88-vdW": -2.1, "spread": "0.68 eV (25%)"}, "vibrations": "estimated", "notes_on_the_results": {"doubts": ["No barrier was found on the path to its product, so its rate is an upper limit.", "That nothing hinders its way from the gas is the learned potential's finding alone."]}}, "log10_rate_of_the_fastest_reaction_per_site_per_second": {"r²SCAN+rVV10": [4.1, 4.1, 1.9], "rev-vdW-DF2": [4.0, 0.4, -2.3], "optB88-vdW": [4.1, 0.7, -2.0], "spread": [0.1, 3.7, 4.2]}, "other_reactions": [{"equation": "MoCl₅ → MoCl₄* + Cl*", "doubts": ["Some of these results are doubtful; see the notes after them."], "r²SCAN+rVV10": {"reaction_energy_eV": -2.44}, "notes_on_the_results": {"doubts": ["No barrier was found.", "At 400 °C its product mostly falls back.", "That nothing hinders its way from the gas is the learned potential's finding alone."]}}], "notes_on_the_results": {"doubts": ["No sound bound state of the whole precursor was found, but a pose reacted as DFT relaxed it."]}}, "Si₃N₄": {"note": "These take the layer as given, though r²SCAN+rVV10 doesn't show it to stay at 250 or 400 or 550 °C.", "cell": "1.16 nm², with 129 atoms in the slab and its layer, 1×1 k-points and a cutoff of 510 eV", "not_searched": ["The clean face's reaction MoCl₅ → MoCl₅*, with new covalent bonds wasn't searched here."], "whole_molecule": {"held_by": "bonding of its Mo to an inhibitor's S", "shortest_distances_Å": {"its Mo to an inhibitor's S": 2.67}, "height_of_its_Mo_above_the_undisturbed_layer's_highest_heavy_atom_Å": 1.9, "bader_charge_of_the_bound_molecule_e": -0.2, "binding_energy_eV": {"r²SCAN+rVV10": -1.07, "rev-vdW-DF2": -1.0, "optB88-vdW": -1.18, "HSE06-D3(BJ)": -1.2, "spread": "0.20 eV (19%)"}, "vibrations": "estimated", "desorption": {"log10_prefactor_per_second_at_400_C": 17.7, "log10_rate_constant_per_second": {"r²SCAN+rVV10": [8.0, 10.1, 11.5], "rev-vdW-DF2": [8.6, 10.6, 11.9], "optB88-vdW": [6.9, 9.3, 10.8], "HSE06-D3(BJ)": [6.7, 9.2, 10.7], "spread": [1.9, 1.2]}}}, "fastest_reaction_by_r²SCAN+rVV10_at_400_C": {"equation": "[C₂H₄S₂]H* + MoCl₅ → [C₂H₄S₂]MoCl₄* + HCl, where the inhibitor's group is in square brackets", "sort": "an attack at the inhibitor's own S–H", "lengths_at_its_top_Å": {"S–H, parting": 1.66, "H–Cl, forming": 1.51, "Mo–S, forming": 2.5}, "barrier_eV": {"r²SCAN+rVV10": 0.73, "rev-vdW-DF2": 0.73, "optB88-vdW": 0.76, "HSE06-D3(BJ)": 0.8, "spread": "0.07 eV (10%)"}, "top_eV": {"r²SCAN+rVV10": -0.34, "rev-vdW-DF2": -0.27, "HSE06-D3(BJ)": -0.4}, "reaction_energy_with_the_by_product_in_the_gas_eV": {"r²SCAN+rVV10": -0.56, "rev-vdW-DF2": -0.53, "optB88-vdW": -0.65, "HSE06-D3(BJ)": -0.71, "spread": "0.18 eV (32%)"}, "desorption_barrier_of_the_by_product_eV": {"rev-vdW-DF2": 0.4, "optB88-vdW": 0.47, "HSE06-D3(BJ)": 0.43}, "vibrations": "calculated and estimated", "log10_prefactor_per_second_at_400_C": 13.2, "notes_on_the_results": {"doubts": ["The search met a form of the layer that lies 0.21 eV below the one that it was given, and its energies count from that."]}}, "log10_rate_of_the_fastest_reaction_per_site_per_second": {"r²SCAN+rVV10": [2.3, 1.7, 1.3], "rev-vdW-DF2": [1.7, 1.2, 0.9], "optB88-vdW": [3.1, 2.2, 1.7], "HSE06-D3(BJ)": [2.9, 2.1]}, "other_reactions": [{"equation": "N–H* + MoCl₅ → N–MoCl₄* + HCl", "r²SCAN+rVV10": {"top_eV": 1.22, "reaction_energy_with_the_by_product_in_the_gas_eV": -0.1}, "notes_on_the_results": {"doubts": ["The search met a form of the layer that lies 0.21 eV below the one that it was given, and its energies count from that."]}}], "notes_on_the_results": {"doubts": ["The search met a form of the layer that lies 0.21 eV below the one that it was given, and its energies count from that."]}}}, "precursor_on_a_layer_with_one_molecule_missing": {"Mo(110)": {"cell": "1.54 nm², with 104 atoms in the slab and its layer, 2×2 k-points and a cutoff of 510 eV", "not_searched": ["No further reaction was searched, since in the learned potential the precursor reacts freely with the face itself."], "whole_molecule": {"held_by": "bonding of its Mo to the face's Mo and bonding of its Cl to the face's Mo", "shortest_distances_Å": {"its Cl to the face's Mo": 2.49, "its Mo to the face's Mo": 2.64}, "height_of_its_Mo_above_the_undisturbed_layer's_highest_heavy_atom_Å": 0.2, "bader_charge_of_the_bound_molecule_e": -1.82, "binding_energy_eV": {"r²SCAN+rVV10": -5.84, "rev-vdW-DF2": -5.27, "optB88-vdW": -5.12, "spread": "0.72 eV (12%)"}, "vibrations": "estimated", "desorption": {"log10_prefactor_per_second_at_400_C": 18.1, "log10_rate_constant_per_second": {"r²SCAN+rVV10": [-36.9, -24.6, -16.9], "rev-vdW-DF2": [-31.4, -20.3, -13.4], "optB88-vdW": [-29.9, -19.2, -12.4], "spread": [7.0, 5.4, 4.5]}}}, "fastest_reaction_by_r²SCAN+rVV10_at_400_C": {"equation": "MoCl₅ → its products* (Mo–Cl parted)", "doubts": ["Some of these results are doubtful; see the notes after them."], "sort": "the reaction of a pose as DFT relaxed it", "reaction_energy_eV": {"r²SCAN+rVV10": -6.2, "rev-vdW-DF2": -5.79, "optB88-vdW": -5.67, "spread": "0.53 eV (9%)"}, "vibrations": "estimated", "notes_on_the_results": {"doubts": ["No barrier was found on the path to its product, so its rate is an upper limit.", "That nothing hinders its way from the gas is the learned potential's finding alone."]}}, "log10_rate_of_the_fastest_reaction_per_site_per_second": {"r²SCAN+rVV10": [4.1, 4.1, 4.0], "rev-vdW-DF2": [4.1, 4.1, 4.0], "optB88-vdW": [4.1, 4.1, 4.0], "spread": [0.0, 0.0, 0.0]}, "other_reactions": [{"equation": "MoCl₅ → MoCl₄* + Cl*", "r²SCAN+rVV10": {"top_eV": -5.75, "reaction_energy_eV": -6.54}}]}, "Si₃N₄": {"note": "These take the layer as given, though r²SCAN+rVV10 doesn't show it to stay at 250 or 400 or 550 °C.", "cell": "1.16 nm², with 123 atoms in the slab and its layer, 1×1 k-points and a cutoff of 510 eV", "not_searched": ["The clean face's reaction MoCl₅ → MoCl₅*, with new covalent bonds wasn't searched here."], "whole_molecule": {"held_by": "bonding of its Mo to an inhibitor's S", "shortest_distances_Å": {"its Mo to an inhibitor's S": 2.63}, "height_of_its_Mo_above_the_undisturbed_layer's_highest_heavy_atom_Å": 0.7, "bader_charge_of_the_bound_molecule_e": -0.32, "binding_energy_eV": {"r²SCAN+rVV10": -1.33, "rev-vdW-DF2": -1.2, "optB88-vdW": -1.42, "HSE06-D3(BJ)": -1.43, "spread": "0.23 eV (17%)"}, "vibrations": "estimated", "desorption": {"log10_prefactor_per_second_at_400_C": 17.6, "log10_rate_constant_per_second": {"r²SCAN+rVV10": [5.3, 8.0, 9.8], "rev-vdW-DF2": [6.5, 9.0, 10.6], "optB88-vdW": [4.4, 7.4, 9.2], "HSE06-D3(BJ)": [4.4, 7.3, 9.2], "spread": [2.1, 1.7]}}}, "fastest_reaction_by_r²SCAN+rVV10_at_400_C": {"equation": "[C₂H₄S₂]H* + MoCl₅ → [C₂H₄S₂]MoCl₄* + HCl, where the inhibitor's group is in square brackets", "sort": "an attack at the inhibitor's own S–H", "lengths_at_its_top_Å": {"S–H, parting": 1.7, "H–Cl, forming": 1.48, "Mo–S, forming": 2.45}, "barrier_eV": {"r²SCAN+rVV10": 0.74, "rev-vdW-DF2": 0.67, "optB88-vdW": 0.69}, "top_eV": {"r²SCAN+rVV10": -0.59, "rev-vdW-DF2": -0.53, "optB88-vdW": -0.73, "HSE06-D3(BJ)": -0.59, "spread": "0.20 eV (34%)"}, "reaction_energy_with_the_by_product_in_the_gas_eV": {"r²SCAN+rVV10": -0.79, "rev-vdW-DF2": -0.77, "optB88-vdW": -0.93, "HSE06-D3(BJ)": -0.96, "spread": "0.19 eV (24%)"}, "desorption_barrier_of_the_by_product_eV": {"r²SCAN+rVV10": 0.25, "rev-vdW-DF2": 0.22, "optB88-vdW": 0.29, "HSE06-D3(BJ)": 0.26, "spread": "0.07 eV (28%)"}, "vibrations": "calculated and estimated", "log10_prefactor_per_second_at_400_C": 13.2, "notes_on_the_results": {"doubts": ["The search met a form of the layer that lies 0.21 eV below the one that it was given, and its energies count from that."]}}, "log10_rate_of_the_fastest_reaction_per_site_per_second": {"r²SCAN+rVV10": [4.1, 3.5, 2.9], "rev-vdW-DF2": [3.9, 3.1, 2.5], "optB88-vdW": [4.1, 4.0, 3.6], "HSE06-D3(BJ)": [4.0, 3.5, 2.9], "spread": [0.2, 0.9, 1.1]}, "other_reactions": [{"equation": "N–H* + MoCl₅ → N–MoCl₄* + HCl", "doubts": ["Some of these results are doubtful; see the notes after them."], "r²SCAN+rVV10": {"top_eV": -0.03, "reaction_energy_with_the_by_product_in_the_gas_eV": 0.03}, "notes_on_the_results": {"doubts": ["Its saddle wasn't followed down to the reactants and the products.", "The search met a form of the layer that lies 0.21 eV below the one that it was given, and its energies count from that."]}}], "notes_on_the_results": {"doubts": ["The search met a form of the layer that lies 0.21 eV below the one that it was given, and its energies count from that."]}}}, "comparison": {"about": "These are calculated steps on ideal slabs, and no forecast of whether or where a film grows, even where the methods agree. A rule that we built on such steps called 22 of 50 published cases of selective deposition rightly (44%), where always saying “no selectivity” gets 25. What follows comes from the same states as the rates above. The precursor's uptake is how often an empty site gains it for at least a second. Where the bound molecule stays that long, every collision is assumed to count, less any that a calculated saddle before that state turns back. Otherwise it's the collisions times the chance of its likeliest reaction that leaves its central atom there. It has a range where a product can fall back or carry that atom off, or where the whole molecule, if it ignored its neighbours, would fill most sites but leaves within a second, as the further step that uses that state up takes a second or no time. Where r²SCAN+rVV10 has a by-product leave within that second, its calculated exit is the further step, and gives no range. By our own criterion the inhibitor stays where a lone molecule takes the layer's form within 100 s at 100 Pa, and then can't return to the gas within a second. A form that loses an H to a metal, or an acidic one to a bare metallic nitride's N or a metal's adsorbed O (whose hop to the metal is assumed), stays instead unless it's over 0.2 eV uphill in free energy, with that H adsorbed or gone as H₂ at 0.1 Pa, and always where we lack the H's energy. The layer is then taken to be complete, unless heat removes one of its molecules, or takes one over the top of a scission on a metal (other than a β hydrogen's), within a second, which may only thin it, and the precursor then has no rate. Nor has it where a form that wouldn't last crosses such a top, or loses one of two fragments other than H, sooner than it returns to the gas. Otherwise, where no form stays the surface is taken to be clean, though a few molecules may still break there, and where only another form does, whose layer wasn't calculated, the precursor has no rate. A layer is full by our own cut-off on what a further molecule gains, and a missing molecule's site is as it was before the inhibitor came. Further bonds, cross-links and reactions of a molecule's leftover ligands are left out, and only a few sorts of loss were searched. A form that has given off a by-product is assumed not to return, though on a hydroxylated oxide it might, by taking a neighbouring OH's proton.", "the_inhibitor's_fate": {"Mo(110)": {"note": "These leave out its decomposition, which has no calculated rate.", "r²SCAN+rVV10": ["stays as fragments unless it decomposes", "stays as fragments unless it decomposes", "stays as fragments unless it decomposes"], "rev-vdW-DF2": ["stays as fragments unless it decomposes", "stays as fragments unless it decomposes", "stays as fragments unless it decomposes"], "optB88-vdW": ["stays as fragments unless it decomposes", "stays as fragments unless it decomposes", "stays as fragments unless it decomposes"]}, "Si₃N₄": {"r²SCAN+rVV10": ["reacts too slowly to stay", "reacts too slowly to stay", "thins or decomposes"], "rev-vdW-DF2": ["reacts too slowly to stay", "reacts too slowly to stay", "thins or decomposes"], "optB88-vdW": ["stays", "stays", "thins or decomposes"], "HSE06-D3(BJ)": ["stays", "stays", "stays"], "ωB97M-V": ["reacts too slowly to stay", "reacts too slowly to stay", "reacts too slowly to stay"]}}, "log10_of_the_precursor's_uptake_on_Mo(110)_over_that_on_Si₃N₄": {"without the inhibitor": {"r²SCAN+rVV10": [0.0, 0.1, 0.5], "rev-vdW-DF2": [0.0, 0.5, "0.4 to 1.4"], "optB88-vdW": [0.0, 0.0]}}, "at_400_C": {"the inhibitor": "By r²SCAN+rVV10, on Mo(110) the inhibitor stays as fragments unless it decomposes, and on Si₃N₄ it reacts too slowly to stay. On Mo(110) the layer is of what a lone molecule went on to become (ethanedithiol → C₂H₄* + 2 S* + H₂) after a reaction in which its S–C bond parts, which might not happen in a crowd. On Mo(110) one more molecule would still lower the free energy, by about 5.3 eV, so a real layer is probably denser, and may block better. On Mo(110) no rate is given for the layer's loss by heat or H₂. On Si₃N₄ the inhibitor would react in about 10^2.2 s, so a longer dose or a slightly lower barrier would leave some of it. By optB88-vdW and HSE06-D3(BJ), on Si₃N₄ it stays. The film's own surface is like Mo(110), so in this model further doses of the inhibitor would fare on the film as they do there.", "without the inhibitor": "By r²SCAN+rVV10, on Mo(110) the precursor binds by 6.8 eV and stays, and is assumed to be taken up at every collision, which is an upper limit, as any barrier on its way in is left out. On Si₃N₄ the precursor is taken up by reacting (N–H* + MoCl₅ → N–MoCl₄* + HCl), at about 10^4 s⁻¹. On Si₃N₄ that uptake is an empty site's, but most sites hold the whole molecule, and so react at about 10^2 s⁻¹. Its calculated uptake is within tenfold on the two by all 3 methods. It's over 1 s⁻¹ on both by all 3 methods."}}}